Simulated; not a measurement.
{"formula": "Al4Sb3As", "space_group": "P-43m", "property": "vacancy", "of": {"defect": "Al vacancy", "charge": 0}, "method": {"name": "r²SCAN+rVV10 supercell, relaxed in a fixed cell", "program": "dft", "known_error": "In 25 pure metals the vacancy's energy was 0.3 eV from the measured one on average and up to 1.1 eV off, and five vacancies other than O's in compounds with a gap were 0.2 to 1.1 eV too low; no alloy or metallic compound was checked, and of magnetic compounds only two oxides, whose O vacancies were 0.3 and 0.9 eV too high."}, "notes": ["It is in a supercell of 64 atoms that repeats every 12.1 Å.", "In the compound the chemical potential of Al is at most its element's, and wherever it is lower, the vacancy costs less by as much.", "Only the neutral defect was calculated, though in a crystal with a gap a charged one may cost less.", "The values leave out spin–orbit coupling.", "The remaining notes are on the crystal's structure and ground state.", "Without spin–orbit coupling, a narrow gap in r²SCAN+rVV10 of a compound of Sb, Te, Hg or Tl can be too wide as well as too narrow.", "With spin–orbit coupling a gap in r²SCAN+rVV10 is usually too narrow, so it needn't be nearer the real one than the gap without."], "caution": "Some of these results are doubtful; see the notes after them.", "structure": {"cell": {"a": 6.035}, "sites": [["Al", "4e", 0.2402, 0.2402, 0.2402], ["Sb", "3c", 0, 0.5, 0.5], ["As", "1a", 0, 0, 0]], "relaxed_in": "r²SCAN+rVV10", "starting_structure": "an ordered model of a disordered alloy, made by putting other elements into a structure from the Materials Project or the Crystallography Open Database and relaxing it with the learned potential PET-OMat"}, "values": {"formation_energy_with_its_atom_put_in_its_element_eV": 3.24, "the_same_with_no_atom_moved_eV": 3.63, "element_as": "fcc Al (space group Fm-3m)", "change_of_net_moment_muB": null}, "ground_state": {"method": "r²SCAN+rVV10", "program": "dft", "energy_above_hull_meV_per_atom": 25, "magnetic_order": "none"}, "notes_on_the_results": {"notes": ["The energy with no atom moved is rough, since it adds the gain by relaxing as found on the relaxation's coarser k-points.", "Relaxing moves the nearest atoms: 1 As by 0.12 Å inwards; 3 Sb by 0.29 Å inwards.", "It has no moment in this cell, where both spins share an odd number of electrons equally, though a lone vacancy would have at least one unpaired. The crystal's gap in r²SCAN+rVV10 is 1.14 eV, and the vacancy leaves 3.0 empty states about 0.2 eV above the valence band.", "The final run's finer k-points raised the vacancy's energy by 0.26 eV, which is included. A learned potential (PET-OMat) gave DFT its first guess, and found no other low minimum by pushing the atoms around this vacancy. From the undistorted crystal, DFT reached the same energy. Two further starting structures for DFT had a new bond between two of the vacancy's anions. Those gave no clearly lower form."]}, "run_times": {"this_property": ["The learned potential PET-OMat, relaxations of a supercell with a vacancy (63 atoms, 1 defect position): 38 s on 16 vCPUs (AMD EPYC).", "r²SCAN+rVV10 relaxation in a fixed cell, 5 runs (4 k-points): from 17 s (64 atoms, 4 steps) to 51 s (63 atoms, 8 steps) on 16 vCPUs (AMD EPYC), summing to 2.7 min.", "r²SCAN+rVV10 single point, 10 runs (63 atoms): from 12 s (4 k-points) to 38 s (4 k-points, spin-polarised) on 16 vCPUs (AMD EPYC), summing to 4.2 min.", "r²SCAN+rVV10 single point (8 atoms, 6×6×6 k-mesh): 9 s on 4 vCPUs (AMD EPYC).", "Together these used 2.0 vCPU-hours.", "Its runs, timed or not, include those on the perfect crystal, but not any shared ones behind its element's energy."]}}